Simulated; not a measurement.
{"formula": "BaIn", "space_group": "Cmmm", "property": "optical response and colour of a metal", "method": {"name": "r²SCAN", "program": "dft", "known_error": "In our tests on 21 metals, its reflectance near 633 nm missed the measured one by 4 percentage points in the median, but by 19 to 28 in copper, TiN and AuAl₂, and in an earlier test by 38 in VN."}, "notes": ["The spectrum is that of independent particles, without local fields or spin–orbit coupling. The free electrons' damping isn't calculated, but taken as 0.1 eV. The transitions between bands are smeared by 0.1 eV, and their lifetimes, which would smooth peaks and dips, are left out.", "A reflectance is a flat surface's at normal incidence, and the colour is that of its mirror reflection in daylight. They and ε are means over polarisations. The film is free-standing and has that mean ε, and the sunlight is AM1.5G. The sphere is far smaller than the wavelength, and a value for a range is a mean over photon energy.", "The lowest plasmon is taken as the first energy at which ε₁ rises through zero with an ε₂ under 2, or under 5 if that zero is sharp. The strongest peak of energy loss can lie far higher. Over 8 eV ε₁ often grazes zero, so the plasmon can be many eV wide, and another zero could have counted. Its energy hasn't been tested against measurement."], "values": {"unscreened_plasma_energy_of_free_electrons_eV": 3.61, "least_unscreened_plasma_energy_over_polarisations_eV": 2.16, "polarisation_of_plasmon_and_onset": "along c", "lowest_plasmon_eV": 9.57, "interband_onset_eV": null, "reflectance_percent": {"450 nm": 51, "550 nm": 55, "633 nm": 57, "650 nm": 57}, "permittivity_at_633_nm": {"ε1": -4.1, "ε2": 16}, "interband_ε2": {"0.5 eV": 32, "0.75 eV": 24, "1 eV": 22, "1.25 eV": 21, "1.5 eV": 20, "2 eV": 15, "3 eV": 7.8, "5 eV": 4.6}, "plasmonic_quality_−ε1/ε2_at_633_nm": 0.26, "colour_CIELAB": {"L*": 79, "a*": 1, "b*": 4, "C*": 4}, "sunlight_absorbed_by_an_opaque_piece_percent": 43, "daylight_through_a_10_nm_film_percent": 33, "width_of_hyperbolic_range_eV": 0.0, "absorption_of_a_small_sphere_in_water_um2_per_um3": {"400 to 700 nm": 27, "700 to 1350 nm": 6.9}, "mean_interband_ε2_from_800_to_2500_nm": 23}, "structure": {"cell": {"a": 8.129, "b": 9.063, "c": 4.101}, "sites": [["Ba", "4i", 0, 0.2121, 0], ["In", "4h", 0.3095, 0, 0.5]], "relaxed_in": "r²SCAN", "starting_structure": "a calculated one from the Alexandria database"}, "ground_state": {"method": "r²SCAN", "program": "dft", "energy_above_hull_meV_per_atom": 28, "magnetic_order": "none"}, "notes_on_the_results": {"notes": ["The free electrons' plasma energy is 3.61 eV (2.2 along a, 3.6 along b and 4.6 along c). The plasmon is given for light polarised along c, where the crystal conducts best. That polarisation's ε₁ first rises through zero at 3.68 eV, but with an ε₂ of 4.8 that is too damped to count as a plasmon. With such a loss a zero counts only if its width is under a fifth of its energy, and this one's width is more than that energy. The lowest zero that is sharp, or has little loss, is the plasmon at 9.57 eV.", "For light polarised along c, the ε₂ of the transitions between bands is already over 1 at 0.3 eV, the lowest energy that is looked at, so no onset is given. A clear window, in which it stays under 1 just above the plasmon, is looked for only where the plasmon lies under 5 eV.", "At 633 nm, by axis, ε is 0.17 + 20i along a, −5.9 + 15i along b and −6.4 + 12i along c. Depending on the polarisation, it reflects 53% along a, 58% along b and 59% along c, a contrast of 5 points by the unrounded values.", "The absorption of a small sphere of it in water has no strong, clear peak between 0.5 and 5 eV, but rises to 122 μm² per μm³ by 5 eV. The sphere's plasmon needs ε₁ near −3.5 and a small ε₂.", "From 0.33 eV to 1.96 eV, ε₁ is negative for one polarisation and positive for another, and that is the widest of several such stretches. But to count as hyperbolic it has to be larger in size than ε₂ in both, and no such range is 0.05 eV wide. Within that stretch it comes nearest at 0.58 eV, where ε is 20 + 28i along a, −41 + 44i along b and −44 + 35i along c.", "The remaining notes are on the crystal's structure and ground state.", "The crystal lies 28 meV per atom above another structure of this formula, one from the Materials Project in space group Cmcm."]}, "run_times": {"this_property": ["r²SCAN single point with independent-particle optics (4 atoms, 384 k-points, 192-point k-mesh for the optics, 75 bands, k·p interpolation between the k-points): 47 s on 4 vCPUs (AMD EPYC)."]}}